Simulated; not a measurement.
{"formula": "C7H7BN2O", "space_group": "P2_1/c", "property": "refractive index and optical absorption", "method": {"name": "r²SCAN+rVV10 by independent particles, moved to HSE06's gap, without excitons, local fields, phonons or spin–orbit coupling", "program": "dft", "known_error": "In our tests on three crystals of molecules or rare-gas atoms the refractive index was 6 to 9% too high, partly because their relaxed cells are denser than the measured ones."}, "notes": ["Local fields, which are strong in a molecule or a molecular ion, would lower the index most along its bonds, and can halve the birefringence, though they hardly changed a carbonate's.", "The onsets rest on HSE06's gap, which is too narrow in such crystals, and leave out excitons, which lower a real edge and so take back much of that error, or reverse it. In our two tests, that gap lay 0.3 and 0.4 eV above the measured edge of absorption.", "The remaining notes are on the crystal's structure and ground state.", "In a crystal of molecules, the gap in r²SCAN+rVV10 was typically 35 to 45% narrower than by G₀W₀ in our tests."], "structure": {"cell": {"a": 7.396, "b": 7.226, "c": 12.182, "beta": 96.57}, "sites": [["C", "4e", 0.0956, 0.2013, 0.4105], ["C", "4e", 0.1082, 0.1878, 0.8175], ["C", "4e", 0.1628, 0.2356, 0.0139], ["C", "4e", 0.1951, 0.0181, 0.828], ["C", "4e", 0.2421, 0.059, 0.0261], ["C", "4e", 0.263, 0.5506, 0.4323], ["C", "4e", 0.3017, 0.5125, 0.6339], ["H", "4e", 0.0339, 0.0653, 0.4009], ["H", "4e", 0.0495, 0.2372, 0.7372], ["H", "4e", 0.1573, 0.1783, 0.5863], ["H", "4e", 0.2108, 0.5636, 0.2549], ["H", "4e", 0.2864, 0.0711, 0.2064], ["H", "4e", 0.4, 0.683, 0.8003], ["H", "4e", 0.4629, 0.5935, 0.094], ["B", "4e", 0.36, 0.7377, 0.4545], ["O", "4e", 0.4122, 0.6406, 0.8783], ["N", "4e", 0.3723, 0.6749, 0.6548], ["N", "4e", 0.3989, 0.7138, 0.0689]], "relaxed_in": "r²SCAN+rVV10", "starting_structure": "a measured one from the Crystallography Open Database"}, "values": {"refractive_index_at_long_wavelengths": 1.87, "electronic_permittivity": 3.49, "refractive_index_at_589_nm": 1.95, "refractive_index_at_589_nm_by_polarisation": {"at 12° from a": 1.68, "at 18° from c": 2.06, "along b": 2.07}, "birefringence_at_long_wavelengths": 0.336, "birefringence_at_589_nm": 0.393, "abbe_number": 14, "onset_of_direct_absorption_at_1_per_μm_eV": 3.81, "onset_above_band_gap_eV": 0.03, "onset_of_direct_absorption_at_10_per_μm_eV": 3.91, "direct_absorption_at_589_nm_per_μm": 0, "efficiency_of_an_ideal_solar_cell_0.5_μm_thick_by_direct_absorption_percent": 0.2}, "ground_state": {"method": "r²SCAN+rVV10", "program": "dft", "energy_above_hull_meV_per_atom": 239, "magnetic_order": "none"}, "notes_on_the_results": {"notes": ["Every transition is moved up by 0.75 eV, which makes the least direct gap 3.80 eV, as in HSE06. That is also its band gap, to within 0.02 eV.", "The transition across r²SCAN+rVV10's least direct gap, at Γ, is forbidden or nearly so: its Kane energy 2|p|²/m is under 0.01 eV. The first transition at that point whose mean Kane energy is 1 eV or more lies 0.07 eV higher.", "Some polarisation reaches 1 per μm at 3.80 eV, and at 3.94 eV all of them do, a spread of 0.14 eV. The first polarisation lies at 19° from a and the last at 21° from c, 81° apart.", "Up to 11 eV, the mean ε₂, smoothed by 0.1 eV, has 6 peaks, of which the lowest in energy and the most prominent are 4.4 at 4.1 eV, 4.2 at 4.5 eV, 4.9 at 5.6 eV and 1.9 at 7.5 eV.", "The remaining notes are on the crystal's structure and ground state.", "Its volume ends 8% smaller than in the measured structure from which it began. The calculation leaves out thermal and zero-point expansion."]}, "run_times": {"this_property": ["HSE06 single point with band energies (72 atoms, 8 k-points, bands at 5 k-points): 55 s on 16 vCPUs (Intel Xeon).", "r²SCAN+rVV10 single point with independent-particle optics (72 atoms, 36 k-points, 18-point k-mesh for the optics, 272 bands, k·p interpolation between the k-points): 64 s on 16 vCPUs (Intel Xeon).", "r²SCAN+rVV10 single point with independent-particle optics (72 atoms, 36 k-points, 1 k-point for the optics, 98 empty bands): 34 s on 16 vCPUs (Intel Xeon).", "Together these used 41 vCPU-minutes."]}}